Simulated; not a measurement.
{"formula": "Sc8C3NSe3", "space_group": "R-3m", "property": "relaxed structure and formation energy", "method": {"name": "r²SCAN", "program": "dft", "known_error": "On compounds other than oxides and halides in our tests, it missed measured formation enthalpies by 0.06 eV per atom and volumes by 1.6% on average. Its competing phases and elements may have used any of our builds. Put on one zero, their energies agreed within 0.13 meV per atom in nine of ten, but about one magnetic run in fifty ended in another state."}, "notes": ["A learned potential took the relaxation's first steps, and DFT finished it. No distortion of lower symmetry was looked for, except any that an order of spins or orbitals brings, so the crystal may be unstable against one.", "The hull is built from a list of measured and predicted phases of these elements, in the same method. Most of those were relaxed by a learned potential and then loosely by DFT, which in a few left the potential's cell as it was.", "In our tests the cohesive energies of 22 transition metals missed by 0.4 eV per atom on average, and a compound carries its elements' errors in proportion.", "The states at the Fermi level are averaged over about 0.1 eV.", "A label such as Sc1 counts that element's sites, in the structure's order.", "Our list of phases has no other structure of this formula, so none was compared."], "structure": {"cell": {"a": 6.886, "c": 18.237}, "sites": [["Sc", "6c", 0, 0, 0.2323], ["Sc", "18h", 0.1655, 0.8345, 0.1008], ["C", "9d", 0.5, 0, 0.5], ["N", "3b", 0, 0, 0.5], ["Se", "9e", 0.5, 0, 0]], "relaxed_in": "r²SCAN", "before_relaxation": {"source": "a calculated one from the Alexandria database", "space_group": "R-3m", "cell": {"a": 6.892, "c": 18.399}, "sites": [["Sc", "6c", 0, 0, 0.232], ["Sc", "18h", 0.1663, 0.8337, 0.1014], ["C", "9d", 0.5, 0, 0.5], ["N", "3b", 0, 0, 0.5], ["Se", "9e", 0.5, 0, 0]]}}, "values": {"formation_energy_eV_per_atom": -1.373, "energy_above_hull_meV_per_atom": 34, "cohesive_energy_eV_per_atom": 5.87, "band_gap_eV": 0.0, "states_at_fermi_level_per_eV_per_atom": 0.34, "unenhanced_sommerfeld_coefficient_mJ_per_K2_per_mol_of_atoms": 0.8, "density_g_per_cm3": 4.3, "volume_Å3_per_atom": 16.64, "magnetic_order": "none", "dimensions_of_bonding": 3, "is_polar": false, "nearest_neighbours_Å": {"Sc–C": 2.32, "Sc–N": 2.33, "Sc–Se": 2.71}, "neighbours": {"Sc1": "3 C at 2.32 Å, 3 Se at 2.71 Å and 9 Sc (3 at 3.11 and 6 at 3.44 Å) [ScC₃Se₃ octahedron, angles 79 to 96°]", "Sc2": "2 C at 2.32 Å, 1 N at 2.33 Å, 2 Se at 2.71 Å and 9 Sc at 3.11 to 3.47 Å", "C": "6 Sc at 2.32 Å", "N": "6 Sc at 2.33 Å", "Se": "6 Sc at 2.71 Å"}, "lowest_mixture_of_other_formulas": [{"formula": "Sc6C3Se2", "space_group": "C2/m", "share_of_atoms": 0.587, "formation_energy_eV_per_atom": -1.18, "structure_is_from": "Alexandria"}, {"formula": "Sc6CSe5", "space_group": "C2/m", "share_of_atoms": 0.16, "formation_energy_eV_per_atom": -1.71, "structure_is_by_analogy": true}, {"formula": "Sc6N5", "space_group": "C2/m", "share_of_atoms": 0.147, "formation_energy_eV_per_atom": -2.002, "structure_is_from": "Alexandria"}, {"formula": "Sc2CSe", "space_group": "P6_3/mmc", "share_of_atoms": 0.107, "formation_energy_eV_per_atom": -1.387, "structure_is_from": "OQMD"}], "energy_above_that_mixture_meV_per_atom": 34}, "notes_on_the_results": {"notes": ["Through its 3 C and 3 Se, Sc1 shares edges with 12 Sc, and corners with 6 Sc (Sc–C/Se–Sc 180°). Through its 2 C, 1 N and 2 Se, Sc2 shares edges with 8 Sc, and corners with 9 Sc (Sc–C/Se/N–Sc 95 to 180°).", "The formation energy is relative to hcp Sc (ferromagnetic in r²SCAN, unlike the real metal; the moments lower that metal by about 40 meV per Sc atom), graphite, N₂ molecules and trigonal Se.", "No lower state came from starting with parallel or opposed spins."]}, "run_times": {"relaxation_and_ground_state": ["The learned potential PET-MAD, first guess at the structure, which DFT may not use (15 atoms): 13 s on 4 vCPUs (AMD EPYC).", "r²SCAN single point, 3 runs (15 atoms): from 15 s (6×6×6 k-mesh, light settings) to 24 s (7×7×7 k-mesh) on 4 vCPUs (AMD EPYC), summing to 58 s.", "r²SCAN single point, 8 runs (spin-polarised, light settings): from 10 s (15 atoms, 6×6×6 k-mesh) to 36 s (30 atoms, 108 k-points) on 16 vCPUs (AMD EPYC), summing to 2.5 min.", "r²SCAN relaxation (15 atoms, 196 k-points, 5 steps): 11 s on 16 vCPUs (AMD EPYC).", "r²SCAN single point with band energies (15 atoms, 6×6×6 k-mesh, bands at 111 k-points): 15 s on 16 vCPUs (AMD EPYC).", "Together these used 51 vCPU-minutes."]}}